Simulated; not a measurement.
{"formula": "CaAuZn", "space_group": "Pnma", "property": "electric field gradients and quadrupole couplings", "method": {"name": "r²SCAN", "program": "dft", "known_error": "These runs use's own PAW data, which differ from the ground state's."}, "notes": ["The gradients are for atoms at rest. Vzz is the tensor's principal value of largest size. A coupling is the size of eQVzz/h, for the isotope's tabulated quadrupole moment Q (Stone, IAEA, INDC(NDS)-0833, 2021).", "Spin–orbit coupling is left out, which can move the gradients at and beside Au. In our tests it moved some heavy elements' by next to nothing, and Bi's in Bi₂Se₃ by over half."], "caution": "Some of these results are doubtful; see the notes after them.", "values": {"sites": {"Ca": {"Vzz_1e21_V_per_m2": 0.8, "asymmetry": 0.14, "isotope": "43Ca", "quadrupole_coupling_size_MHz": 0.786, "highest_NQR_line_MHz": 0.168}, "Au": {"Vzz_1e21_V_per_m2": 15.8, "asymmetry": 0.21, "Vzz_axis": "at 82° to its shortest bond (to Zn)", "isotope": "197Au", "quadrupole_coupling_size_MHz": 209, "highest_NQR_line_MHz": 105}, "Zn": {"Vzz_1e21_V_per_m2": 2.76, "asymmetry": 0.45, "isotope": "67Zn", "quadrupole_coupling_size_MHz": 8.15, "highest_NQR_line_MHz": 2.36}}}, "structure": {"cell": {"a": 7.226, "b": 4.479, "c": 7.821}, "sites": [["Ca", "4c", 0.0091, 0.25, 0.1957], ["Au", "4c", 0.2887, 0.25, 0.9004], ["Zn", "4c", 0.1705, 0.25, 0.5769]], "relaxed_in": "r²SCAN", "starting_structure": "a calculated one from the Alexandria database"}, "ground_state": {"method": "r²SCAN", "program": "dft", "energy_above_hull_meV_per_atom": 0, "magnetic_order": "none"}, "notes_on_the_results": {"notes": ["By Löwdin's projections in the DFT code, Au's d orbitals hold 9.73 electrons, and dxy + dx²−y² − (dxz + dyz)/2 − dz² is 0.00, with z along the axis of Vzz. These counts move charge from anions to cations, so they compare only between sites with like neighbours, and to about 0.03 electron. A positive imbalance makes Vzz more positive, but uneven p orbitals, which aren't counted, often outweigh it.", "The gradient at Au is less sure than the known error says. Those of linear gold(I) were 11 to 38% too small, and those of square-planar gold(III) up to 1.9 mm/s off, most of all where the measured one is near zero.", "At Ca and Zn, a coarser mesh of k-points may change the gradient by up to a quarter, or by 0.04 × 10²¹ V/m² where it is small.", "The remaining notes are on the crystal's structure and ground state.", "Learned potentials relaxed some other structures of this formula and put them higher, and DFT didn't calculate them, so one may still be lower."]}, "run_times": {"this_property": ["r²SCAN single point with electric field gradients (12 atoms, 720 k-points): 74 s on 4 vCPUs (Intel Xeon).", "r²SCAN single point with electric field gradients on a coarser k-mesh as a check (12 atoms, 360 k-points): 19 s on 4 vCPUs (Intel Xeon).", "r²SCAN single point (12 atoms, 360 k-points): 18 s on 16 vCPUs (AMD EPYC).", "Together these used 11 vCPU-minutes."]}}